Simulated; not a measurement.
{"material": "amorphous TaYO₄ on SiGe₃", "family": "amorphous insulators on silicon, germanium and other cubic channels", "design": {"channel": "SiGe3", "host": "Ta", "guest": "Y", "share": 0.5, "nitrogen": 0}, "what": "one periodic stack of amorphous TaYO₄ and SiGe₃(001), with two interfaces", "formula": "Ta19Y19Ge64O92Si24", "method": "A stack is periodic, with two abrupt interfaces on SiGe₃(001), and has no native oxide, interlayer, hydrogen or fixed charge. The insulator has just enough extra anions to take the electrons of the faces' cut bonds. The channel is an unstrained, ordered cell of eight atoms, and not a random alloy. The insulator was melted and quenched between the faces by the learned potential PET-MAD, with every mass set to 25 u, under restraints that keep the channel whole, its back bonds free of anions, the anions apart and the film unpolarised. Then r²SCAN relaxed it for up to about eight steps at one k-point, with the channel's inner planes held, and lined up the two sides by the potentials at their atoms. The insulator's edges are medians over 6 cells of the glass alone, which PET-MAD quenched and r²SCAN relaxed. They are from PBE0 with 1/ε∞ of exact exchange, in one snapshot of PET-MAD's zero-point and 300 K vibrations. The channel's edges are HSE06's at r²SCAN's lattice, with the valence edge raised as spin–orbit coupling raises r²SCAN's. The code is our DFT code, but for the channel's lattice and spin–orbit shift and the glass's ε∞, which are VASP's.", "check_against_measurements": {"summary": "This method failed its check, against internal photoemission from one group on 12 channels and photoemission from seven groups on silicon. Between channels, a change in the insulator's conduction edge over the channel's valence edge was 0.68 eV off (root mean square), where 0.5 was allowed and predicting no change gives 0.70. A change of insulator was 0.69 eV off for electrons, against 0.64, and 0.87 for holes, against 0.92. Without silica, both were about twice as far off as predicting no change. Against internal photoemission, the conduction edges of insulators other than silica lay 0.5 eV too low on silicon, on average, and 0.5 eV too high on germanium. Barriers for holes were 0.7 eV too high on average, and Al₂O₃'s and HfO₂'s on silicon 0.9 to 2.3 eV too high. Nine of the alloy channels weren't compared, SiGe among them. The channel's gap, which the barrier for electrons subtracts, is unchecked, as are the density, the permittivity and the bonds.", "properties": {}}, "caveats": ["The potential feels no long-range field, and it sets where the ions near the interface end up, and so the interface's dipole. Melting eight pairs again in r²SCAN moved their mean barriers by up to 0.7 eV, and the standard errors leave that out.", "A stack has a gap if r²SCAN gives it over 0.3 eV at its one k-point. The others are averaged in, and the mean is unsound if they are the majority.", "By our own rule, a cell is partly crystallised if its cations' strongest Bragg peak is over half a perfect crystal's. Glassy ones have 0.15 to 0.4 of it, and some lie between.", "The hybrid's gaps of these glasses can miss those of real films by about 2 eV either way. Silica's is 9.9 eV against a measured 8.9 (Afanas'ev and Stesmans, 2000)."], "this_stack": {"electron_barrier_ev": 1.939, "hole_barrier_ev": 3.177, "r2scan_gap_at_one_k_point_ev": 0.8}, "mean_of_all_stacks": {"electron_barrier_ev": 1.85, "hole_barrier_ev": 3.262, "percent_with_a_gap": 100.0}, "partly_crystallised": false, "strongest_bragg_peak_of_the_cations": 0.245, "mean_atom_of_the_channel_faces": {"bonds_to_insulator_anions": 2.0, "bonds_to_insulator_cations": 0.0, "bonds_along_the_face": 0.0, "share_with_under_four_bonds": 0.062}, "largest_force_left_ev_angstrom": 0.562, "quench_ps": 13.8, "structure_from_learned_potential": {"lattice_angstrom": [[11.229, 0.0, 0.0], [0.0, 11.229, 0.0], [0.0, 0.0, 31.194]], "sites_fractional": [["Ge", 0.0023, 0.9663, 0.4567], ["Ge", 0.2714, 0.2813, 0.4463], ["Ge", 0.957, 0.4842, 0.4506], ["Ge", 0.2629, 0.7747, 0.4502], ["Ge", 0.4869, 0.9776, 0.4494], ["Ge", 0.7612, 0.2727, 0.4306], ["Ge", 0.4984, 0.4822, 0.451], ["Ge", 0.7533, 0.7817, 0.4507], ["Ge", 0.3726, 0.1226, 0.4063], ["Ge", 0.3737, 0.6223, 0.4089], ["Ge", 0.8869, 0.1114, 0.4067], ["Ge", 0.8578, 0.6295, 0.4055], ["Si", 0.1211, 0.3891, 0.4069], ["Si", 0.1288, 0.8764, 0.4027], ["Si", 0.6191, 0.3897, 0.3951], ["Si", 0.6226, 0.8802, 0.401], ["Si", 0.2488, 0.002, 0.3603], ["Si", 0.2481, 0.5039, 0.3619], ["Si", 0.7518, 0.0002, 0.3602], ["Si", 0.7501, 0.5064, 0.3569], ["Ge", 0.0052, 0.2516, 0.3624], ["Ge", 0.9985, 0.7484, 0.3616], ["Ge", 0.4975, 0.2474, 0.3594], ["Ge", 0.4987, 0.7468, 0.3612], ["Ge", 0.1264, 0.1236, 0.315], ["Ge", 0.3736, 0.3764, 0.315], ["Ge", 0.1264, 0.6236, 0.315], ["Ge", 0.3736, 0.8764, 0.315], ["Ge", 0.6264, 0.1236, 0.315], ["Ge", 0.8736, 0.3764, 0.315], ["Ge", 0.6264, 0.6236, 0.315], ["Ge", 0.8736, 0.8764, 0.315], ["Ge", 0.0014, 0.9986, 0.269], ["Ge", 0.2486, 0.2514, 0.269], ["Ge", 0.0014, 0.4986, 0.269], ["Ge", 0.2486, 0.7514, 0.269], ["Ge", 0.5014, 0.9986, 0.269], ["Ge", 0.7486, 0.2514, 0.269], ["Ge", 0.5014, 0.4986, 0.269], ["Ge", 0.7486, 0.7514, 0.269], ["Ge", 0.3736, 0.1236, 0.224], ["Ge", 0.3736, 0.6236, 0.224], ["Ge", 0.8736, 0.1236, 0.224], ["Ge", 0.8736, 0.6236, 0.224], ["Si", 0.1264, 0.3764, 0.224], ["Si", 0.1264, 0.8764, 0.224], ["Si", 0.6264, 0.3764, 0.224], ["Si", 0.6264, 0.8764, 0.224], ["Si", 0.2486, 0.9986, 0.18], ["Si", 0.2486, 0.4986, 0.18], ["Si", 0.7486, 0.9986, 0.18], ["Si", 0.7486, 0.4986, 0.18], ["Ge", 0.0014, 0.2514, 0.18], ["Ge", 0.0014, 0.7514, 0.18], ["Ge", 0.5014, 0.2514, 0.18], ["Ge", 0.5014, 0.7514, 0.18], ["Ge", 0.1264, 0.1236, 0.135], ["Ge", 0.3736, 0.3764, 0.135], ["Ge", 0.1264, 0.6236, 0.135], ["Ge", 0.3736, 0.8764, 0.135], ["Ge", 0.6264, 0.1236, 0.135], ["Ge", 0.8736, 0.3764, 0.135], ["Ge", 0.6264, 0.6236, 0.135], ["Ge", 0.8736, 0.8764, 0.135], ["Ge", 0.0017, 0.9972, 0.0862], ["Ge", 0.2479, 0.2556, 0.0866], ["Ge", 0.0013, 0.4977, 0.089], ["Ge", 0.2551, 0.7455, 0.0886], ["Ge", 0.4969, 0.003, 0.0864], ["Ge", 0.7494, 0.2514, 0.0888], ["Ge", 0.5015, 0.4976, 0.0845], ["Ge", 0.7438, 0.7557, 0.086], ["Ge", 0.3746, 0.1372, 0.0375], ["Ge", 0.3732, 0.624, 0.0374], ["Ge", 0.8739, 0.1313, 0.0419], ["Ge", 0.8654, 0.613, 0.0439], ["Si", 0.1306, 0.3858, 0.0416], ["Si", 0.1298, 0.8632, 0.0441], ["Si", 0.6278, 0.3658, 0.0402], ["Si", 0.6248, 0.889, 0.0393], ["Si", 0.2271, 0.954, 0.9862], ["Si", 0.2371, 0.512, 0.9917], ["Si", 0.7392, 0.0275, 0.9962], ["Si", 0.7641, 0.4726, 0.9994], ["Ge", 0.991, 0.2753, 0.9968], ["Ge", 0.0269, 0.7065, 0.0054], ["Ge", 0.5303, 0.2252, 0.9889], ["Ge", 0.4687, 0.7895, 0.9961], ["Ta", 0.3614, 0.6409, 0.7277], ["O", 0.8625, 0.3583, 0.4641], ["Y", 0.0933, 0.5667, 0.7667], ["O", 0.4718, 0.7431, 0.8294], ["Ta", 0.3958, 0.5124, 0.609], ["O", 0.5362, 0.7599, 0.9456], ["O", 0.2044, 0.6812, 0.6996], ["O", 0.6929, 0.7707, 0.5023], ["O", 0.43, 0.5217, 0.6782], ["O", 0.5637, 0.9431, 0.6792], ["O", 0.9681, 0.8774, 0.5775], ["Y", 0.5643, 0.209, 0.7717], ["O", 0.4943, 0.0301, 0.7584], ["Ta", 0.7341, 0.2607, 0.5283], ["O", 0.6317, 0.7986, 0.7618], ["O", 0.3754, 0.8746, 0.4679], ["O", 0.4934, 0.244, 0.8389], ["O", 0.6632, 0.7364, 0.874], ["Y", 0.9517, 0.071, 0.5863], ["O", 0.9467, 0.1748, 0.8141], ["O", 0.913, 0.5826, 0.9065], ["Y", 0.3952, 0.8622, 0.6261], ["O", 0.0366, 0.1106, 0.6546], ["O", 0.0689, 0.6533, 0.5746], ["Y", 0.0622, 0.2129, 0.8799], ["O", 0.805, 0.3988, 0.5542], ["Ta", 0.8407, 0.0384, 0.8364], ["O", 0.2788, 0.4591, 0.9454], ["O", 0.4644, 0.7437, 0.6876], ["O", 0.7177, 0.1506, 0.8183], ["O", 0.4259, 0.518, 0.8514], ["O", 0.2767, 0.642, 0.7845], ["O", 0.348, 0.1998, 0.5644], ["O", 0.3581, 0.8145, 0.7502], ["O", 0.8708, 0.3878, 0.9738], ["O", 0.3867, 0.6737, 0.5996], ["O", 0.1021, 0.2271, 0.5876], ["O", 0.6511, 0.7866, 0.5872], ["O", 0.3878, 0.374, 0.4653], ["Ta", 0.4596, 0.1578, 0.606], ["O", 0.5756, 0.5266, 0.4958], ["O", 0.9338, 0.2904, 0.7043], ["O", 0.2608, 0.4801, 0.7308], ["O", 0.1618, 0.5923, 0.8529], ["Y", 0.3862, 0.3523, 0.8864], ["O", 0.2426, 0.9008, 0.6734], ["O", 0.0858, 0.9923, 0.7292], ["O", 0.1223, 0.5982, 0.975], ["O", 0.0504, 0.2417, 0.9468], ["Y", 0.6214, 0.6269, 0.8066], ["O", 0.5739, 0.5079, 0.6048], ["O", 0.7325, 0.9883, 0.8762], ["Ta", 0.8428, 0.4468, 0.7304], ["O", 0.2308, 0.8695, 0.5787], ["O", 0.972, 0.7773, 0.9584], ["O", 0.7245, 0.351, 0.7631], ["O", 0.4889, 0.2528, 0.9347], ["Y", 0.0894, 0.5933, 0.6492], ["O", 0.3264, 0.4358, 0.5604], ["O", 0.0671, 0.9611, 0.5091], ["O", 0.832, 0.6911, 0.8129], ["O", 0.8355, 0.6201, 0.5834], ["Y", 0.8288, 0.7825, 0.7427], ["Ta", 0.1081, 0.8165, 0.5476], ["Ta", 0.5056, 0.8796, 0.736], ["Ta", 0.3223, 0.6435, 0.8437], ["O", 0.2443, 0.4849, 0.6385], ["O", 0.5702, 0.0154, 0.4933], ["O", 0.8559, 0.9514, 0.7859], ["Ta", 0.3288, 0.3722, 0.689], ["O", 0.5044, 0.0027, 0.586], ["O", 0.4253, 0.327, 0.6353], ["Y", 0.1027, 0.4906, 0.9067], ["O", 0.8783, 0.8722, 0.4645], ["O", 0.6061, 0.2455, 0.5641], ["O", 0.263, 0.0896, 0.9981], ["O", 0.2022, 0.3358, 0.8723], ["O", 0.752, 0.5851, 0.7465], ["O", 0.6421, 0.1109, 0.9697], ["O", 0.9957, 0.4385, 0.6183], ["O", 0.031, 0.7509, 0.7532], ["Y", 0.5986, 0.1351, 0.8859], ["Ta", 0.8248, 0.6922, 0.8708], ["O", 0.487, 0.9672, 0.8854], ["O", 0.7019, 0.5124, 0.9532], ["Y", 0.661, 0.9449, 0.5475], ["Ta", 0.1133, 0.8326, 0.7067], ["Y", 0.2151, 0.0917, 0.6883], ["O", 0.1814, 0.2864, 0.6767], ["O", 0.4059, 0.2644, 0.7241], ["Ta", 0.9679, 0.9223, 0.9293], ["O", 0.7735, 0.9958, 0.6141], ["O", 0.7437, 0.446, 0.678], ["Ta", 0.6973, 0.04, 0.6699], ["O", 0.7396, 0.5096, 0.8588], ["O", 0.6141, 0.1733, 0.6418], ["O", 0.9221, 0.8246, 0.8801], ["O", 0.3363, 0.7495, 0.8918], ["O", 0.8329, 0.9542, 0.6954], ["O", 0.1765, 0.7424, 0.4966], ["O", 0.7519, 0.7305, 0.6799], ["Y", 0.6578, 0.6235, 0.5501], ["O", 0.8166, 0.1187, 0.5353], ["O", 0.8653, 0.2373, 0.6195], ["O", 0.9434, 0.4418, 0.7824], ["Y", 0.6209, 0.6003, 0.6897], ["Ta", 0.9601, 0.5195, 0.5593], ["Y", 0.8223, 0.3277, 0.8223], ["Ta", 0.0069, 0.2809, 0.6487], ["Y", 0.8267, 0.7944, 0.6226], ["O", 0.7352, 0.2907, 0.8933], ["Y", 0.6911, 0.3489, 0.6229], ["O", 0.6617, 0.2451, 0.4748], ["O", 0.3462, 0.8788, 0.9744], ["O", 0.5034, 0.5822, 0.7533], ["Y", 0.9104, 0.0961, 0.7364], ["O", 0.2028, 0.239, 0.4957], ["O", 0.9837, 0.533, 0.7064], ["Ta", 0.8014, 0.4342, 0.9105], ["O", 0.9494, 0.3732, 0.8807], ["O", 0.8382, 0.9824, 0.9601], ["O", 0.973, 0.0378, 0.881], ["O", 0.3626, 0.0808, 0.6447], ["Ta", 0.4987, 0.8083, 0.8889], ["O", 0.0117, 0.785, 0.6636], ["O", 0.0881, 0.4205, 0.5384], ["O", 0.7174, 0.1389, 0.7184], ["Ta", 0.2125, 0.3059, 0.5509], ["O", 0.1272, 0.9628, 0.9466], ["O", 0.9378, 0.5617, 0.5005]]}, "structure_after_r2scan": {"lattice_angstrom": [[11.229, 0.0, 0.0], [0.0, 11.229, 0.0], [0.0, 0.0, 31.194]], "sites_fractional": [["Ge", 0.9914, 0.0037, 0.4608], ["Ge", 0.2746, 0.274, 0.4462], ["Ge", 0.9605, 0.4699, 0.4514], ["Ge", 0.256, 0.7833, 0.4522], ["Ge", 0.4908, 0.9716, 0.4494], ["Ge", 0.7584, 0.264, 0.4291], ["Ge", 0.4947, 0.4796, 0.4538], ["Ge", 0.7685, 0.7845, 0.4527], ["Ge", 0.3763, 0.1185, 0.4065], ["Ge", 0.3683, 0.6245, 0.4123], ["Ge", 0.881, 0.1078, 0.4012], ["Ge", 0.8662, 0.6261, 0.4078], ["Si", 0.1225, 0.3797, 0.4069], ["Si", 0.1153, 0.8889, 0.407], ["Si", 0.6188, 0.3909, 0.3978], ["Si", 0.6278, 0.8738, 0.4022], ["Si", 0.2459, 0.9982, 0.3611], ["Si", 0.248, 0.5034, 0.3625], ["Si", 0.7462, 0.9976, 0.358], ["Si", 0.7496, 0.5072, 0.3581], ["Ge", 0.0019, 0.2503, 0.3604], ["Ge", 0.004, 0.751, 0.3623], ["Ge", 0.4989, 0.2481, 0.3596], ["Ge", 0.4978, 0.7442, 0.362], ["Ge", 0.1264, 0.1236, 0.315], ["Ge", 0.3736, 0.3764, 0.315], ["Ge", 0.1264, 0.6236, 0.315], ["Ge", 0.3736, 0.8764, 0.315], ["Ge", 0.6264, 0.1236, 0.315], ["Ge", 0.8736, 0.3764, 0.315], ["Ge", 0.6264, 0.6236, 0.315], ["Ge", 0.8736, 0.8764, 0.315], ["Ge", 0.0014, 0.9986, 0.269], ["Ge", 0.2486, 0.2514, 0.269], ["Ge", 0.0014, 0.4986, 0.269], ["Ge", 0.2486, 0.7514, 0.269], ["Ge", 0.5014, 0.9986, 0.269], ["Ge", 0.7486, 0.2514, 0.269], ["Ge", 0.5014, 0.4986, 0.269], ["Ge", 0.7486, 0.7514, 0.269], ["Ge", 0.3736, 0.1236, 0.224], ["Ge", 0.3736, 0.6236, 0.224], ["Ge", 0.8736, 0.1236, 0.224], ["Ge", 0.8736, 0.6236, 0.224], ["Si", 0.1264, 0.3764, 0.224], ["Si", 0.1264, 0.8764, 0.224], ["Si", 0.6264, 0.3764, 0.224], ["Si", 0.6264, 0.8764, 0.224], ["Si", 0.2486, 0.9986, 0.18], ["Si", 0.2486, 0.4986, 0.18], ["Si", 0.7486, 0.9986, 0.18], ["Si", 0.7486, 0.4986, 0.18], ["Ge", 0.0014, 0.2514, 0.18], ["Ge", 0.0014, 0.7514, 0.18], ["Ge", 0.5014, 0.2514, 0.18], ["Ge", 0.5014, 0.7514, 0.18], ["Ge", 0.1264, 0.1236, 0.135], ["Ge", 0.3736, 0.3764, 0.135], ["Ge", 0.1264, 0.6236, 0.135], ["Ge", 0.3736, 0.8764, 0.135], ["Ge", 0.6264, 0.1236, 0.135], ["Ge", 0.8736, 0.3764, 0.135], ["Ge", 0.6264, 0.6236, 0.135], ["Ge", 0.8736, 0.8764, 0.135], ["Ge", 0.0037, 0.9945, 0.0886], ["Ge", 0.2532, 0.2517, 0.0878], ["Ge", 0.0, 0.4979, 0.0904], ["Ge", 0.2553, 0.7439, 0.0898], ["Ge", 0.4999, 0.0, 0.0868], ["Ge", 0.7486, 0.2514, 0.0903], ["Ge", 0.504, 0.4945, 0.0852], ["Ge", 0.7454, 0.7516, 0.0873], ["Ge", 0.381, 0.1345, 0.0378], ["Ge", 0.3736, 0.6205, 0.04], ["Ge", 0.8754, 0.1271, 0.0473], ["Ge", 0.8671, 0.6136, 0.0443], ["Si", 0.1285, 0.3802, 0.0458], ["Si", 0.1266, 0.8602, 0.0465], ["Si", 0.6313, 0.3639, 0.0397], ["Si", 0.6268, 0.8813, 0.0407], ["Si", 0.2269, 0.9468, 0.9894], ["Si", 0.2285, 0.5119, 0.9993], ["Si", 0.7501, 0.0183, 0.0016], ["Si", 0.7754, 0.4668, 0.0006], ["Ge", 0.9943, 0.2622, 0.003], ["Ge", 0.0206, 0.713, 0.0047], ["Ge", 0.542, 0.214, 0.9892], ["Ge", 0.4706, 0.7811, 0.9984], ["Ta", 0.4052, 0.6023, 0.7287], ["O", 0.8607, 0.3459, 0.4669], ["Y", 0.1388, 0.5387, 0.7686], ["O", 0.5257, 0.6974, 0.835], ["Ta", 0.4238, 0.4828, 0.6111], ["O", 0.5411, 0.7429, 0.9491], ["O", 0.2447, 0.6439, 0.7057], ["O", 0.7038, 0.7539, 0.5035], ["O", 0.4617, 0.4907, 0.6798], ["O", 0.596, 0.9154, 0.6766], ["O", 0.9968, 0.849, 0.5901], ["Y", 0.6138, 0.1782, 0.7687], ["O", 0.544, 0.9967, 0.7587], ["Ta", 0.7604, 0.2498, 0.5244], ["O", 0.6771, 0.7714, 0.7579], ["O", 0.3784, 0.8725, 0.4692], ["O", 0.5422, 0.2145, 0.838], ["O", 0.7117, 0.7285, 0.8843], ["Y", 0.9777, 0.0461, 0.5843], ["O", 0.9935, 0.1655, 0.8235], ["O", 0.9459, 0.5684, 0.9084], ["Y", 0.457, 0.8303, 0.6224], ["O", 0.0467, 0.0811, 0.6553], ["O", 0.0865, 0.6314, 0.5815], ["Y", 0.0949, 0.193, 0.8903], ["O", 0.8365, 0.3771, 0.5563], ["Ta", 0.9058, 0.0225, 0.8338], ["O", 0.2727, 0.4494, 0.956], ["O", 0.507, 0.7089, 0.689], ["O", 0.7664, 0.12, 0.8223], ["O", 0.4308, 0.5003, 0.8698], ["O", 0.3298, 0.5947, 0.7874], ["O", 0.3696, 0.1762, 0.5641], ["O", 0.4064, 0.7744, 0.7548], ["O", 0.8859, 0.3801, 0.9795], ["O", 0.4339, 0.6425, 0.5967], ["O", 0.1404, 0.2087, 0.5949], ["O", 0.6542, 0.7772, 0.5901], ["O", 0.3857, 0.3693, 0.4678], ["Ta", 0.4932, 0.1395, 0.6017], ["O", 0.5735, 0.514, 0.5], ["O", 0.9781, 0.2699, 0.705], ["O", 0.3012, 0.441, 0.7332], ["O", 0.19, 0.5865, 0.8528], ["Y", 0.4221, 0.3137, 0.8799], ["O", 0.3021, 0.8637, 0.6798], ["O", 0.1357, 0.9722, 0.727], ["O", 0.1212, 0.6016, 0.981], ["O", 0.0471, 0.2043, 0.9556], ["Y", 0.6736, 0.6035, 0.8014], ["O", 0.608, 0.4857, 0.6115], ["O", 0.82, 0.9875, 0.8871], ["Ta", 0.8857, 0.4173, 0.7309], ["O", 0.2708, 0.847, 0.5919], ["O", 0.9642, 0.7736, 0.9563], ["O", 0.7674, 0.324, 0.7662], ["O", 0.5116, 0.2345, 0.934], ["Y", 0.1207, 0.5791, 0.652], ["O", 0.3538, 0.412, 0.5615], ["O", 0.1086, 0.9716, 0.5378], ["O", 0.8623, 0.6802, 0.8117], ["O", 0.8443, 0.6044, 0.5808], ["Y", 0.8824, 0.7504, 0.7372], ["Ta", 0.1427, 0.82, 0.557], ["Ta", 0.5456, 0.848, 0.7341], ["Ta", 0.3548, 0.6279, 0.8464], ["O", 0.2736, 0.4654, 0.6407], ["O", 0.5778, 0.0001, 0.4937], ["O", 0.9146, 0.9401, 0.782], ["Ta", 0.3653, 0.3338, 0.6907], ["O", 0.5402, 0.9876, 0.5827], ["O", 0.4519, 0.3045, 0.6344], ["Y", 0.1364, 0.4815, 0.9063], ["O", 0.8709, 0.8931, 0.4742], ["O", 0.6348, 0.236, 0.5632], ["O", 0.2672, 0.0821, 0.0012], ["O", 0.2324, 0.3156, 0.8789], ["O", 0.7958, 0.5579, 0.7458], ["O", 0.6567, 0.1019, 0.9739], ["O", 0.0168, 0.4236, 0.6238], ["O", 0.0881, 0.7285, 0.7627], ["Y", 0.6527, 0.1159, 0.8867], ["Ta", 0.8644, 0.6785, 0.8704], ["O", 0.5533, 0.9447, 0.8853], ["O", 0.7257, 0.5048, 0.953], ["Y", 0.6898, 0.9308, 0.5405], ["Ta", 0.1717, 0.807, 0.7157], ["Y", 0.2352, 0.0447, 0.6687], ["O", 0.2203, 0.2454, 0.6792], ["O", 0.4641, 0.2477, 0.7258], ["Ta", 0.9662, 0.9206, 0.9262], ["O", 0.7946, 0.9778, 0.6107], ["O", 0.7804, 0.4076, 0.6809], ["Ta", 0.7229, 0.0207, 0.6658], ["O", 0.7764, 0.4963, 0.8591], ["O", 0.6441, 0.1576, 0.641], ["O", 0.9618, 0.8105, 0.8764], ["O", 0.3684, 0.757, 0.8864], ["O", 0.8553, 0.9207, 0.6898], ["O", 0.1878, 0.7486, 0.5028], ["O", 0.7979, 0.6875, 0.6779], ["Y", 0.6558, 0.6126, 0.5526], ["O", 0.8361, 0.1066, 0.5347], ["O", 0.8988, 0.2171, 0.6206], ["O", 0.9833, 0.4173, 0.7851], ["Y", 0.6594, 0.5637, 0.6876], ["Ta", 0.9809, 0.5093, 0.5612], ["Y", 0.8623, 0.3095, 0.8252], ["Ta", 0.0411, 0.2641, 0.6464], ["Y", 0.8387, 0.7761, 0.6211], ["O", 0.7644, 0.2816, 0.8953], ["Y", 0.7311, 0.3291, 0.6205], ["O", 0.67, 0.2236, 0.4748], ["O", 0.3476, 0.8708, 0.9786], ["O", 0.5501, 0.544, 0.7534], ["Y", 0.9554, 0.0633, 0.7226], ["O", 0.2139, 0.2255, 0.4965], ["O", 0.0193, 0.5171, 0.7104], ["Ta", 0.8322, 0.4249, 0.9124], ["O", 0.9825, 0.3563, 0.8886], ["O", 0.8543, 0.9775, 0.9685], ["O", 0.041, 0.0105, 0.8778], ["O", 0.4098, 0.0627, 0.6444], ["Ta", 0.5401, 0.7857, 0.8904], ["O", 0.0541, 0.7658, 0.6776], ["O", 0.1082, 0.3979, 0.5461], ["O", 0.7577, 0.1139, 0.7152], ["Ta", 0.2376, 0.288, 0.5512], ["O", 0.1251, 0.9524, 0.9517], ["O", 0.9685, 0.5429, 0.5021]]}, "definitions": "The barrier for holes is the channel's valence edge less the insulator's, and that for electrons is the insulator's conduction edge less the channel's. By our own rule, the glass's valence edge passes over one filled level for every 20 anions, which in oxides usually puts it 0.2 to 0.7 eV under the highest, and with nitrogen can put it further. Its conduction edge passes over up to as many empty levels that are spread over fewer than ten atoms.", "run_times": ["r²SCAN and HSE06 on the channel's crystal in our DFT code (8 atoms): 227 s on 16 vCPUs (AMD EPYC).", "melt, quench and vibrations of the glass with PET-MAD, 6 runs (96 atoms): 1,339 to 1,531 s each on 4 vCPUs (AMD EPYC).", "r²SCAN relaxation of the glass in our DFT code, 6 runs (96 atoms): 94 to 526 s each on 16 vCPUs (AMD EPYC, Intel Xeon).", "levels of the glass in our DFT code, once with HSE06 and twice with dielectric-dependent PBE0, 6 runs (96 atoms): 187 to 313 s each on 16 vCPUs (AMD EPYC, Intel Xeon).", "melt and quench of the insulator on the channel with PET-MAD, 10 runs (218 atoms): 567 to 1,190 s each on 16 vCPUs (AMD EPYC, Intel Xeon).", "r²SCAN relaxation of the stack in our DFT code, 10 runs (218 atoms): 176 to 530 s each on 16 vCPUs (AMD EPYC, Intel Xeon)."]}